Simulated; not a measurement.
{"formula": "RhSbSe", "space_group": "P2_13", "property": "Pockels effect", "method": {"name": "r²SCAN perturbation theory for χ⁽²⁾, the Raman tensors, the Born charges and the vibrations at Γ, in a clamped cell at 0 K and at low optical frequency", "program": "The DFT code, with our own scripts for combining those by Veithen, Gonze and Ghosez's formula", "known_error": "In our tests on three crystals whose gaps in r²SCAN are under 1.5 eV, CdSe's r was 0.9 times the measured one, GaAs's 1.4 times, and CuCl's had the wrong sign."}, "notes": ["r is in Voigt's notation, with x, y and z along a, b and c. Symmetry gives the entries that aren't listed, and all change sign in the inverted crystal.", "Each largest value is over all polarisations of the light and directions of the field. The field's sense, which isn't given, is the one that makes r positive, and its parts' signs follow that.", "A field E changes the refractive index n by −n³rE/2.", "A direction in square brackets is a lattice vector's.", "The values leave out spin–orbit coupling."], "caution": "The crystal's structure or ground state is in some doubt; see the notes after the results.", "values": {"largest_r_pm_per_V": 0.44, "largest_n3r_pm_per_V": 38.2, "largest_n3r_over_the_permittivity_along_the_field_pm_per_V": 1.53, "of_the_largest_r": {"light_polarised": "along [111]", "field": "along [111]", "electrons_part_pm_per_V": 0.18, "ions_part_pm_per_V": 0.25, "clamped_permittivity_along_the_field": 24.9, "vibrations_that_give_most": [{"frequency_cm-1": 173, "part_pm_per_V": 0.23, "kinetic_energy": "63% on Se, 19% on Sb and 18% on Rh"}, {"frequency_cm-1": 243, "part_pm_per_V": -0.07, "kinetic_energy": "57% on Rh, 24% on Se and 18% on Sb"}, {"frequency_cm-1": 106, "part_pm_per_V": 0.05, "kinetic_energy": "47% on Sb, 27% on Rh and 26% on Se"}]}, "r_pm_per_V": {"r41": 0.38}, "electrons_parts_pm_per_V": {"r41": 0.16}, "ions_parts_pm_per_V": {"r41": 0.22}, "refractive_index": 4.435}, "structure": {"cell": {"a": 6.224}, "sites": [["Rh", "4a", 0.2539, 0.2539, 0.2539], ["Sb", "4a", 0.6271, 0.6271, 0.6271], ["Se", "4a", 0.8713, 0.8713, 0.8713]], "relaxed_in": "r²SCAN", "starting_structure": "a calculated one from the Materials Project"}, "ground_state": {"method": "r²SCAN", "program": "dft", "energy_above_hull_meV_per_atom": 0, "magnetic_order": "none"}, "notes_on_the_results": {"notes": ["The electrons' response keeps r²SCAN's own gap, which is about 1.1 eV on its k-mesh, though a mesh can miss the band edges. The cell is clamped, as above its acoustic resonances, so the part that a piezoelectric strain adds is left out.", "The product n³r is largest for about the same light and field as r.", "The ratio of n³r to the clamped permittivity along the field is largest for about the same light and field as r.", "The remaining notes are on the crystal's structure and ground state.", "Without spin–orbit coupling, a narrow gap in r²SCAN of a compound of Sb, Te, Hg or Tl can be too wide as well as too narrow."]}, "run_times": {"this_property": ["r²SCAN DFPT Raman tensors and χ⁽²⁾ with their ground state (12 atoms, 4×4×4 k-mesh, 6×6×6 k-mesh for the density and further k-points of its own for the field's response): 2.7 min on 16 vCPUs (AMD EPYC).", "r²SCAN DFPT Γ-point phonons, permittivity and Born charges with their ground state (12 atoms, 5×5×5 k-mesh, further k-points of its own for the field's response): 73 s on 16 vCPUs (AMD EPYC).", "Together these used 62 vCPU-minutes."]}}